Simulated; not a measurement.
{"formula": "CaPtAl", "space_group": "Pnma", "property": "surface energy and work function", "of": {"face": "(1 0 1)", "termination": "Ca, with Pt at 0.08 Å beneath it as cut"}, "method": {"name": "r²SCAN on a slab", "program": "dft", "known_error": "In our r²SCAN tests, work functions were 0.2 eV too low on average and up to 0.7 (37 faces of 16 crystals), and five elements' mean surface energies within 21% of measurement; compounds' are untested."}, "notes": ["The surface stress is rough: in our test on one face of a metal, it went from 0.8 to 1.9 N/m with the mesh and the thickness.", "The cut breaks 13.2 Ca–Al (3.31 to 3.33 Å), 13.2 Ca–Pt (2.97 to 3.12 Å), 8.8 Ca–Ca (3.49 Å) and 4.4 Pt–Al (2.69 Å) bonds per nm², for the two new faces together.", "The slab is bare and stoichiometric. A learned potential (PET-OMat) chose its cut and starting positions, from which r²SCAN relaxed it. A reconstruction may have been missed, and no other thickness was tried.", "The values leave out spin–orbit coupling."], "caution": "The crystal's structure or ground state is in some doubt; see the notes after the results.", "structure": {"cell": {"a": 7.142, "b": 4.278, "c": 7.814}, "sites": [["Ca", "4c", 0.0246, 0.25, 0.1754], ["Pt", "4c", 0.2866, 0.25, 0.8802], ["Al", "4c", 0.1409, 0.25, 0.5627]], "relaxed_in": "r²SCAN", "starting_structure": "a measured one from the Crystallography Open Database", "slab": {"atoms": 24, "thickness_A": 10.5, "surface_cell": {"a": 4.28, "b": 10.59, "gamma": 90.0}}}, "values": {"surface_energy_J_per_m2": 0.84, "work_function_eV": 2.83, "tensile_surface_stress_averaged_over_directions_N_per_m": 1.3, "outer_atoms_move_out_from_slab_middle_A": {"Ca": 0.12}}, "ground_state": {"method": "r²SCAN", "program": "dft", "energy_above_hull_meV_per_atom": 0, "magnetic_order": "none"}, "notes_on_the_results": {"notes": ["The remaining notes are on the crystal's structure and ground state.", "Learned potentials relaxed some other structures of this formula and put them higher, and DFT didn't calculate them, so one may still be lower."]}, "run_times": {"this_property": ["The learned potential PET-OMat, first guess at the structure, which DFT may not use (12 atoms): 10 s on 4 vCPUs (AMD EPYC).", "The learned potential PET-OMat, screening and relaxations of candidate slabs, 3 runs (at most 112 atoms): from 31 s (1 face) to 3.9 min (14 faces) on 16 vCPUs, summing to 5.0 min.", "r²SCAN relaxation in a fixed cell, 3 runs (24 atoms, cell with vacuum): from 21 s (45 k-points, 5 steps) to 43 s (54 k-points, 4 steps) on 16 vCPUs (AMD EPYC), summing to 89 s.", "r²SCAN single point, 6 runs: from 14 s (12 atoms, 910 k-points) to 43 s (24 atoms, 104 k-points, cell with vacuum) on 16 vCPUs (AMD EPYC), summing to 2.7 min.", "Together these used 2.5 vCPU-hours.", "These runs were for 3 cuts of its faces together."]}}